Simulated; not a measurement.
{"formula": "CrB2", "space_group": "R-3m", "property": "magnetic moments under pressure", "method": {"name": "r²SCAN, from cells of slightly less and more volume with the shape and atoms relaxed, at 0 K", "program": "dft", "known_error": "In our tests of r²SCAN on three strongly magnetic metals, the net moment's fall with pressure was within 12% of the measured one in two of them, but three times too small in YFe₂, and in 29 crystals whose d ln m/d ln V was 1 or more, another meta-GGA found no magnetic order in half, and typically differed by a factor of two in the rest."}, "notes": ["The remaining notes are on the crystal's structure and ground state.", "r²SCAN puts the magnetic metals Cr, Fe and Co too low in energy beside many of their compounds, so one that has been made can seem unstable, most of all where that element is among its competing phases."], "caution": "The crystal's structure or ground state is in some doubt; see the notes after the results.", "values": {"log_moment_slope_with_log_volume": 16.3, "hydrostatic_bulk_modulus_GPa": 278}, "measured": ["Measured on CrB2 (P6/mmm): bulk modulus 240.2 GPa (single crystal, 300 K, rectangular parallelepiped resonance).", "Measured on CrB2 (P6/mmm): bulk modulus 228 GPa.", "Measured on CrB2 (P6/mmm): bulk modulus 230 GPa (powder, high-pressure X-ray diffraction)."], "structure": {"cell": {"a": 2.905, "c": 19.1}, "sites": [["Cr", "6c", 0, 0, 0.074], ["B", "6c", 0, 0, 0.1832], ["B", "6c", 0, 0, 0.3331]], "relaxed_in": "r²SCAN", "starting_structure": "a guess, made by putting other elements into another crystal's structure, and relaxing or resizing it with learned potentials"}, "ground_state": {"method": "r²SCAN", "program": "dft", "energy_above_hull_meV_per_atom": 13, "magnetic_order": "antiferromagnetic", "kind_of_order_is_decided_in_this_method": false}, "notes_on_the_results": {"notes": ["With 2% less and more volume (steps of 0.02 in ln V), and the shape and atoms relaxed, in the same magnetic order, the pressure changes by +5.84 and −5.27 GPa, which is a bulk modulus of 278 GPa. Each 1% of volume changes a by 0.34% and c by 0.32%.", "The integral of the spin density's size, which is 0.13 μB per atom, changes by −31.86% when squeezed and by +33.54% when stretched, so d ln m/d ln V is 16.35.", "The remaining notes are on the crystal's structure and ground state.", "The crystal lies 13 meV per atom above another structure of this formula, a measured one (COD 1510641) in space group P6/mmm.", "The magnetic order is undecided, since the lowest states are too close to rank with confidence. DFT often gives a metal weak moments that the real one lacks, so this one's may not be real."]}, "run_times": {"this_property": ["r²SCAN relaxation in a fixed cell, 7 runs (12 atoms, 968 k-points, spin-polarised): from 14 s (3 steps) to 28 s (4 steps) on 16 vCPUs (AMD EPYC), summing to 2.3 min."]}}